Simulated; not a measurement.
{"formula": "AlBr3", "space_group": "C2/m", "property": "refractive index and optical absorption", "method": {"name": "r²SCAN+rVV10 by independent particles, moved to HSE06's gap, without excitons, local fields, phonons or spin–orbit coupling", "program": "dft", "known_error": "In our tests on 54 crystals with direct gaps over 1.2 eV, it missed the refractive index measured below the gap by 3% on average, while Abbe numbers were about a quarter too high, and absorption near the edge was often only half the measured."}, "notes": ["Local fields would lower the index and the absorption most for light polarised perpendicular to its layers. In our tests on four layered semiconductors, that index less the one within the layers was 0.2 to 0.6 too high, so a large birefringence may be half the real one, and a small one many times too small or of the wrong sign.", "The onsets rest on HSE06's gap, which is too narrow in such halides, and leave out excitons, which lower a real edge and so take back part of that error. In our tests on five, that gap lay from 1.5 eV under the measured edge of absorption to 0.3 above it.", "Coordinates of k are in the reciprocal axes of the conventional cell.", "The remaining notes are on the crystal's structure and ground state.", "The gap of a halide in r²SCAN+rVV10 is typically 25 to 35% too narrow, by our tests."], "values": {"refractive_index_at_long_wavelengths": 1.94, "electronic_permittivity": 3.76, "refractive_index_at_589_nm": 1.98, "refractive_index_at_589_nm_by_polarisation": {"perpendicular to the ab plane": 1.95, "along a": 2.0, "along b": 2.0}, "birefringence_at_long_wavelengths": 0.046, "birefringence_at_589_nm": 0.052, "abbe_number": 34, "onset_of_direct_absorption_at_1_per_μm_eV": 5.25, "onset_above_band_gap_eV": 0.48, "onset_of_direct_absorption_at_10_per_μm_eV": 5.55, "direct_absorption_at_589_nm_per_μm": 0, "efficiency_of_an_ideal_solar_cell_0.5_μm_thick_by_direct_absorption_percent": 0.0}, "structure": {"cell": {"a": 6.33, "b": 10.959, "c": 6.531, "beta": 108.32}, "sites": [["Al", "4g", 0, 0.1666, 0], ["Br", "4i", 0.2203, 0, 0.2332], ["Br", "8j", 0.2517, 0.3232, 0.2309]], "relaxed_in": "r²SCAN+rVV10", "starting_structure": "a calculated one from the Alexandria database"}, "ground_state": {"method": "r²SCAN+rVV10", "program": "dft", "energy_above_hull_meV_per_atom": 0, "magnetic_order": "none"}, "notes_on_the_results": {"notes": ["Every transition is moved up by 0.64 eV, which makes the least direct gap 4.89 eV, as in HSE06. The band gap in HSE06 is 4.77 eV, and without phonons nothing is absorbed between the two.", "The transition across r²SCAN+rVV10's least direct gap, at the zone-boundary point k = (0, 1, 0), is forbidden or nearly so: its Kane energy 2|p|²/m is under 0.01 eV. The first transition at that point whose mean Kane energy is 1 eV or more lies 0.94 eV higher.", "Direct absorption that is under 1 per μm, but can still matter in a thick piece, begins at the least direct gap of 4.89 eV.", "The polarisations' onsets lie close together: their spread, from where one reaches 1 per μm to where all do, is 0.04 eV.", "Up to 12 eV, the mean ε₂, smoothed by 0.1 eV, has peaks of 2.6 at 6.4 eV and 10 at 9.0 eV."]}, "run_times": {"this_property": ["HSE06 single point with band energies (8 atoms, 3×3×3 k-mesh, bands at 8 k-points): 13 s on 16 vCPUs (Intel Xeon).", "r²SCAN+rVV10 single point with independent-particle optics (8 atoms, 84 k-points, 64 bands, k·p interpolation between the k-points): 45 s on 4 vCPUs (Intel Xeon).", "r²SCAN+rVV10 single point with independent-particle optics (8 atoms, 84 k-points, 1 k-point for the optics, 20 empty bands): 15 s on 4 vCPUs (Intel Xeon).", "Together these used 7.5 vCPU-minutes."]}}